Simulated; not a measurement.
{"title": "A matched pair for the selective deposition of Ru: Ru(tmm)(CO)₃, with aniline as the inhibitor, on Ru(0001) and on methylated SiO₂", "precursor": "Ru(tmm)(CO)₃ [tricarbonyl(trimethylenemethane)ruthenium]", "inhibitor": "aniline", "co-reactant": "H₂ [hydrogen]", "series": ["Selective deposition: Ru(tmm)(CO)₃ [tricarbonyl(trimethylenemethane)ruthenium], after aniline, on two surfaces. The first is bare Ru(0001), and the second is each member in turn"], "method": "Plane-wave PAW DFT, on periodic slabs. Learned potentials quenched any glass and proposed the poses and paths, and r²SCAN+rVV10 refined the lowest, so it gives the structures, bond lengths and charges. The other functionals' energies are single points on those structures, with hybrids only where the slab has a gap. A lower pose or path may exist, and only a few sorts of first reaction were searched. On a layer those were up to three sorts at what is left of the surface, and one attack on the inhibitor.", "known_errors": "Such calculations failed our test of whether they predict a measured selectivity. A kinetic rule, which we fixed beforehand, turned their energies into a call of growth on one surface, on the other, or with no selectivity. It was right for 22 of 50 published cases (44%), where always saying “no selectivity” is right for 25. Of the 25 selective cases it got 6 and had 3 backwards, and it called 9 of the other 25 selective. Where all the functionals agreed it was right for 19 of 38. On 24 further cases it got 11, as does that same guess. This tests the slabs, the energies and that rule together, and says nothing of any one energy's accuracy. The simpler comparisons of rates that are given here weren't tested themselves, and neither they nor the methods' agreement should be read as a forecast of whether or where a film grows. Each surface is one small, ideal patch, which is taken to stay as it is. A rate is that of the most reactive site that was found, however scarce, so a face with few such sites can seem as reactive as one with many. Steps, grain boundaries, dirt, later reactions, the precursor's decomposition in the gas and the growth of nuclei are left out, so a ratio of first steps' rates isn't a film's selectivity. This method's transition states missed our check against measurements: r²SCAN+rVV10 put 18 of 19, mostly of small molecules on silicon and metals, lower against the gas than experiments do, and was off by 0.38 eV on average (76% of their mean size, or 3.7 decades in a rate at 250 °C), and rev-vdW-DF2 by 0.30 eV (59%). A second check judged r²SCAN+rVV10's mean errors by pass marks that we fixed beforehand. Its measurements are mostly of small molecules, and its desorptions mostly of weakly bound ones, near 200 K. The 55 free-energy barriers to desorption from metals were 22% off, mostly too high, which passes, but is no better than guessing one value for all (rev-vdW-DF2 was 30% off, mostly too low, and misses). Without Au and Ag r²SCAN+rVV10's error is 32%, which would miss. The 31 on bare oxides and graphite were 18% off, which passes (rev-vdW-DF2 was 29% off, and misses). The 20 prefactors of desorption were 1.5 decades off, mostly too high, which only just passes, but is no better than guessing one value for all. The 16 free-energy barriers to a first reaction on metals were 26% off, mostly too low, which misses (rev-vdW-DF2 was 26% off, mostly too low, and misses). The 14 free-energy barriers to a layer's decomposition on metals were 51% off, mostly too high, which misses, and is no better than guessing one value for all (rev-vdW-DF2 was 50% off, and misses). The worst was four times too high, in a perfect layer that left its fragments no free site, and 3 more layers gave no value. The 10 chances that a precursor reacts at a collision were 4.2 decades off, too high in 8, which misses, and is no better than guessing one value for all (rev-vdW-DF2 was 4.0 decades off, too high in 8, and misses). About half of those references are our estimates from the dose that saturates a face, whereas the calculation is for its best site. The 12 chances that H₂ or CH₄ reacts at a collision with a metal were 1.6 decades off, too high in 12, which passes (rev-vdW-DF2 was 1.0 decades off, too high in 10, and passes). The 43 full layers' densities were 27% off, which misses. On metals the outcome was right for 42 of 43 molecules that react on heating, and 18 of 27 that leave whole, which misses. Another 5 of its slowest cases hadn't ended. No rate was checked for a precursor of Mo, Ru or Hf, on a native oxide, or for any precursor on a layer. The methylated SiO₂ slab may not be in its lowest form. ", "definitions": "Energies are electronic ones, in eV, with no zero-point term. A binding energy, a top and a reaction energy count from the surface and the molecule apart, and are negative where they lie lower. A reaction's top is its highest saddle, or what stands in for one, and its products may lie higher still. Its barrier is that top above the whole molecule's bound state, as it's given. No barrier was searched between that state and the gas or a path's start, so the desorption barrier is taken as the binding's size. A reaction's values are those of the site where its path was followed, and its product may lie lower at another. A table of the fastest reaction's rates takes each method's own fastest at each temperature. But on a layer each reaction's way in from the gas was followed too, and gives the top where it's the harder step. A layer's loss counts from the intact layer, with any co-reactant apart. It's that of one of the better-held molecules, so a weaker one may go sooner, and the last ones later. A method that has no value for it is given r²SCAN+rVV10's in the fates. Those and the uptakes are a freshly dosed layer's, before any co-reactant. A star marks what is bound to the surface, and ·H a molecule or ligand that has taken up a hydrogen.", "rates": {"about": "Rates are by transition-state theory, from each named method's energies on r²SCAN+rVV10's structures, with a value for each temperature. The spread is the range of the methods' logarithms. rev-vdW-DF2 and optB88-vdW are close kin, so their agreement shows little. Gases are ideal, with their translation, rigid rotation, symmetry number and spin. Calculated vibrations are r²SCAN+rVV10's harmonic ones, of the whole molecule and of the surface's light atoms that it engages. A small imaginary one counts as real, and any under 50 cm⁻¹ is raised to that. Estimated vibrations come from a rule of ours, which turns a gas's rigid motions into soft vibrations and is fitted to calculated ones, so their prefactors are only typical ones. On 919 calculated states, most of them outside that fit, it misses the free energy's thermal part by 12% on average (about 13-fold in a rate at 280 °C), and by far more with bulky ligands, so it's shifted to match a like calculated state where there is one. For a bulky precursor that is bonded or reacting on an insulator's layer, that shift instead comes from fits of ours to how tightly its structure is held, made on about 4,000 calculated states. With each face left out in turn, they miss those states' thermal part by 5% on average (about threefold in a rate at 250 °C). They're less sure in the most crowded states, and at a top that is no saddle. On a conductor's layer the same fits are used, and are less sure, since they were made on insulators. They're corrected there by half of their mean miss on the clean face, for that precursor or else for others. Every site is taken to cover 0.2 nm², to match the calculated one, to ignore its neighbours and to trap each molecule that strikes it while it's empty. Desorption follows from that by detailed balance. “At once” marks a constant over kT/h, about 10¹³ s⁻¹, where this theory fails and no spread is given. A reaction's rate is how fast an unreacted site is converted for good, if that were its only reaction. A product can fall back until its by-product leaves, or until a further step uses it up, which is assumed to take a second. Only the time that a site spends unreacted is counted, so a rate can exceed that step's. A layer's group that leaves as a molecule counts as lost only once it's in the gas. An H atom that splits off an arriving molecule on a metal is assumed not to return. The rate includes the wait for a molecule, so it can't exceed the collisions, and methods that all reach that limit may still differ on the barrier. Tunnelling, other conformers and a weakly bound molecule's free gliding are left out, so the spread isn't the whole error. These are single steps on an ideal face, and not rates of growth.", "celsius": [150, 250, 350], "pressures_Pa": {"precursor": 10, "inhibitor": 100, "co-reactant": 100}}, "surfaces": {"Ru(0001)": {"is": "bare Ru(0001)", "work_function_eV": {"r²SCAN+rVV10": 5.15}}, "methylated SiO₂": {"is": "amorphous SiO₂ with 4.1 Si–CH₃ per nm²", "note": "This is one patch of 1.5 nm² of one glass, whose sites differ from each other and from other patches'. It has strained small rings, and hollows about 5 Å deep. Its CH₃ are crowded, so taking one off can also release strain.", "slab's_band_edges_from_the_vacuum_eV": {"r²SCAN+rVV10": {"highest_filled": -7.25, "lowest_empty": -1.11}, "HSE06-D3(BJ)": {"highest_filled": -7.93, "lowest_empty": -0.94}}}}, "precursor_on_the_clean_surfaces": {"Ru(0001)": {"cell": "1.01 nm², 64 atoms before the gas, 3×3 k-points and 540 eV", "doubts": ["Some of these results are doubtful; see the notes after them."], "whole_molecule": {"held_by": "10 bonds between its C and the face's Ru, 3 bonds between its Ru and the face's Ru and 1 bond between its O and the face's Ru", "shortest_distances_Å": {"its C to the face's Ru": 2.0, "its Ru to the face's Ru": 2.66, "its O to the face's Ru": 2.19}, "its_most_stretched_bond": "Ru–C, by 61%", "bader_charge_of_the_bound_molecule_e": -1.39, "binding_energy_eV": {"r²SCAN+rVV10": -4.17, "rev-vdW-DF2": -3.54, "optB88-vdW": -3.2, "spread": "0.97 eV (23%)"}, "vibrations": "calculated", "desorption": {"log10_prefactor_per_second_at_250_C": 18.9, "log10_rate_constant_per_second": {"r²SCAN+rVV10": [-32.3, -22.5, -15.8], "rev-vdW-DF2": [-24.7, -16.3, -10.7], "optB88-vdW": [-20.7, -13.1, -8.0], "spread": [11.6, 9.4, 7.8]}}}, "fastest_reaction_by_r²SCAN+rVV10_at_250_C": {"equation": "Ru(tmm)(CO)₃ → C₇H₅O₃Ru* + H*, by C–H scission", "doubts": ["Its top is the highest structure on the lowest way through all that DFT's search calculated, and may be no true saddle.", "Some of these results are doubtful; see the notes after them."], "sort": "scission of one of its C–H bonds", "lengths_at_its_top_Å": {"C–H, parting": 1.57}, "bader_charge_of_the_gas's_atoms_at_its_end_e": -1.74, "barrier_eV": {"r²SCAN+rVV10": 0.26, "rev-vdW-DF2": 0.26, "optB88-vdW": 0.31, "spread": "0.05 eV (19%)"}, "top_eV": {"r²SCAN+rVV10": -3.91, "rev-vdW-DF2": -3.27, "optB88-vdW": -2.89, "spread": "1.02 eV (26%)"}, "reaction_energy_eV": {"r²SCAN+rVV10": -4.55, "rev-vdW-DF2": -3.88, "optB88-vdW": -3.49, "spread": "1.06 eV (23%)"}, "vibrations": "calculated", "log10_prefactor_per_second_at_250_C": 13.1, "notes_on_the_results": {"doubts": ["An approximate top stands in for its transition state, so its rate is rough."]}}, "log10_rate_of_the_fastest_reaction_per_site_per_second": {"r²SCAN+rVV10": [4.2, 4.2, 4.1], "rev-vdW-DF2": [4.2, 4.2, 4.1], "optB88-vdW": [4.2, 4.2, 4.1], "spread": [0.0, 0.0, 0.0]}, "other_reactions": [{"equation": "Ru(tmm)(CO)₃ → Ru(tmm)(CO)₂* + CO*", "doubts": ["Some of these results are doubtful; see the notes after them."], "r²SCAN+rVV10": {"top_eV": -3.94, "reaction_energy_eV": -4.26}, "notes_on_the_results": {"doubts": ["At 250 °C its product mostly falls back.", "Its top has no imaginary vibration among the atoms that were moved, so it's very flat, or needs more of the face to move.", "Its reaction energy is that of a lower form of the product, to which no way was calculated."]}}], "notes_on_the_results": {"doubts": ["The bound molecule has a bond far longer than in the gas (Ru–C, by 61%), so it's only loosely called whole. Its binding, and the barriers that count from it, are those of a molecule that has already opened or partly come apart."]}}, "methylated SiO₂": {"cell": "1.45 nm², 113 atoms before the gas, 1×1 k-points and 540 eV", "whole_molecule": {"held_by": "no bond or hydrogen bond, going by distances", "shortest_distances_Å": {"its H to the face's Si": 3.1}, "bader_charge_of_the_bound_molecule_e": -0.01, "binding_energy_eV": {"r²SCAN+rVV10": -0.54, "rev-vdW-DF2": -0.48, "optB88-vdW": -0.71, "HSE06-D3(BJ)": -0.63, "ωB97M-V": -0.58, "spread": "0.23 eV (43%)"}, "vibrations": "calculated", "desorption": {"log10_prefactor_per_second_at_250_C": 16.8, "log10_rate_constant_per_second": {"r²SCAN+rVV10": [11.7, 12.7, "at once"], "rev-vdW-DF2": [12.4, "at once", "at once"], "optB88-vdW": [9.6, 11.0, 11.9], "HSE06-D3(BJ)": [10.6, 11.8, 12.6], "ωB97M-V": [11.2, 12.3, 13.0], "spread": [2.8, null, null]}}}, "fastest_reaction_by_r²SCAN+rVV10_at_250_C": {"equation": "Ru(tmm)(CO)₃ → Ru(tmm)(CO)₂* + CO", "doubts": ["Some of these results are doubtful; see the notes after them."], "sort": "loss of its CO to the gas", "lengths_at_its_top_Å": {"Ru–C, parting": 5.94, "Ru–O, forming": 3.13}, "barrier_eV": {"r²SCAN+rVV10": 1.92, "rev-vdW-DF2": 1.85, "optB88-vdW": 1.76, "HSE06-D3(BJ)": 1.81, "ωB97M-V": 1.63, "spread": "0.29 eV (15%)"}, "top_eV": {"r²SCAN+rVV10": 1.38, "rev-vdW-DF2": 1.37, "optB88-vdW": 1.04, "HSE06-D3(BJ)": 1.18, "ωB97M-V": 1.05, "spread": "0.34 eV (25%)"}, "reaction_energy_with_the_by_product_in_the_gas_eV": {"r²SCAN+rVV10": 1.16, "rev-vdW-DF2": 1.21, "optB88-vdW": 0.97, "HSE06-D3(BJ)": 1.06, "ωB97M-V": 0.83, "spread": "0.38 eV (33%)"}, "desorption_barrier_of_the_by_product_eV": {"r²SCAN+rVV10": 0.21, "rev-vdW-DF2": 0.21, "optB88-vdW": 0.31, "HSE06-D3(BJ)": 0.26, "ωB97M-V": 0.23, "spread": "0.10 eV (48%)"}, "vibrations": "calculated", "log10_prefactor_per_second_at_250_C": 14.8, "notes_on_the_results": {"doubts": ["Its saddle is very loose, or another motion's."]}}, "log10_rate_of_the_fastest_reaction_per_site_per_second": {"r²SCAN+rVV10": [-15.2, -12.0, -9.7], "rev-vdW-DF2": [-15.2, -11.9, -9.7], "optB88-vdW": [-11.3, -8.8, -7.0], "HSE06-D3(BJ)": [-12.9, -10.1, -8.1], "ωB97M-V": [-11.4, -8.9, -7.1], "spread": [3.9, 3.2, 2.7]}, "other_reactions": [{"equation": "Ru(tmm)(CO)₃ → RuC₇H₆O₃(CH₃)*, with what it took from the face in brackets", "doubts": ["Some of these results are doubtful; see the notes after them."], "r²SCAN+rVV10": {"top_eV": 2.99, "reaction_energy_eV": 0.06}, "notes_on_the_results": {"doubts": ["Its saddle is very loose, or another motion's."]}}]}}, "inhibitor_on_the_clean_surfaces": {"Ru(0001)": {"cell": "1.01 nm², 64 atoms before the gas, 3×3 k-points and 510 eV", "whole_molecule": {"held_by": "3 bonds between its C and the face's Ru and 1 bond between its N and the face's Ru", "shortest_distances_Å": {"its C to the face's Ru": 2.15, "its N to the face's Ru": 2.21}, "its_most_stretched_bond": "C–C, by 4%", "bader_charge_of_the_bound_molecule_e": -0.29, "binding_energy_eV": {"r²SCAN+rVV10": -3.48, "rev-vdW-DF2": -3.03, "optB88-vdW": -2.75, "spread": "0.73 eV (21%)"}, "vibrations": "calculated", "desorption": {"log10_prefactor_per_second_at_250_C": 19.0, "log10_rate_constant_per_second": {"r²SCAN+rVV10": [-22.2, -14.3, -8.9], "rev-vdW-DF2": [-16.8, -10.0, -5.3], "optB88-vdW": [-13.5, -7.2, -3.0], "spread": [8.7, 7.1, 5.9]}}}, "fastest_reaction_by_r²SCAN+rVV10_at_250_C": {"equation": "aniline → NHPh* + H*, by N–H scission", "doubts": ["Some of these results are doubtful; see the notes after them."], "sort": "scission of its N–H bond", "lengths_at_its_top_Å": {"N–H, parting": 1.45}, "bader_charge_of_the_gas's_atoms_at_its_end_e": -1.01, "barrier_eV": {"r²SCAN+rVV10": 0.95, "rev-vdW-DF2": 0.91, "optB88-vdW": 0.94, "spread": "0.04 eV (4%)"}, "top_eV": {"r²SCAN+rVV10": -2.53, "rev-vdW-DF2": -2.12, "optB88-vdW": -1.8, "spread": "0.73 eV (29%)"}, "vibrations": "calculated and estimated", "log10_prefactor_per_second_at_250_C": 13.3, "notes_on_the_results": {"doubts": ["By r²SCAN+rVV10 at 250 °C its H could return within a second, so its rate holds only if that H is carried off.", "Its reaction energy is that of a lower form of the product, to which no way was calculated."]}}, "log10_rate_of_the_fastest_reaction_per_site_per_second": {"r²SCAN+rVV10": [4.1, 5.3, 5.3], "rev-vdW-DF2": [4.6, 5.3, 5.3], "optB88-vdW": [4.2, 5.3, 5.3], "spread": [0.5, 0.0, 0.0]}, "other_reactions": [{"equation": "aniline → C₆H₆N* + H*, by C–H scission", "r²SCAN+rVV10": {"top_eV": -2.55}}]}, "methylated SiO₂": {"cell": "1.45 nm², 113 atoms before the gas, 1×1 k-points and 540 eV", "whole_molecule": {"held_by": "no bond or hydrogen bond, going by distances", "shortest_distances_Å": {"its H to the face's O": 2.39}, "bader_charge_of_the_bound_molecule_e": 0.03, "binding_energy_eV": {"r²SCAN+rVV10": -0.83, "rev-vdW-DF2": -0.76, "optB88-vdW": -1.04, "HSE06-D3(BJ)": -0.93, "ωB97M-V": -0.92, "spread": "0.28 eV (34%)"}, "vibrations": "calculated", "desorption": {"log10_prefactor_per_second_at_250_C": 16.9, "log10_rate_constant_per_second": {"r²SCAN+rVV10": [8.3, 10.0, 11.1], "rev-vdW-DF2": [9.2, 10.7, 11.7], "optB88-vdW": [5.8, 8.0, 9.4], "HSE06-D3(BJ)": [7.2, 9.1, 10.3], "ωB97M-V": [7.3, 9.1, 10.4], "spread": [3.4, 2.7, 2.3]}}}, "fastest_reaction_by_r²SCAN+rVV10_at_250_C": {"equation": "aniline → NHPh* + H*, by N–H scission, opening one of the face's Si–O bonds", "doubts": ["Some of these results are doubtful; see the notes after them."], "sort": "scission of its N–H bond", "lengths_at_its_top_Å": {"N–H, parting": 1.47, "O–Si, parting": 1.94, "H–O, forming": 1.08, "N–Si, forming": 1.85}, "bader_charge_of_the_gas's_atoms_at_its_end_e": -0.11, "barrier_eV": {"r²SCAN+rVV10": 1.28, "rev-vdW-DF2": 1.28, "optB88-vdW": 1.38, "HSE06-D3(BJ)": 1.24, "ωB97M-V": 1.33, "spread": "0.14 eV (11%)"}, "top_eV": {"r²SCAN+rVV10": 0.45, "rev-vdW-DF2": 0.52, "optB88-vdW": 0.34, "HSE06-D3(BJ)": 0.31, "ωB97M-V": 0.41, "spread": "0.21 eV (47%)"}, "vibrations": "calculated", "log10_prefactor_per_second_at_250_C": 11.6, "notes_on_the_results": {"doubts": ["By r²SCAN+rVV10 at 250 °C its product mostly falls back, so its rate rests on the assumed further step, and would be higher if that is quicker.", "One of its bonds parts where no saddle was located, so its saddle is that of another stage."]}}, "log10_rate_of_the_fastest_reaction_per_site_per_second": {"r²SCAN+rVV10": [-8.1, -9.0, -9.6], "rev-vdW-DF2": [-10.9, -11.2, -11.5], "optB88-vdW": [-8.6, -9.3, -9.8], "HSE06-D3(BJ)": [-7.0, -8.1, -8.8], "ωB97M-V": [-7.5, -8.5, -9.1], "spread": [3.9, 3.1, 2.7]}}}, "inhibitor_layers": {"Ru(0001)": {"form": "a layer of C₆H₆N from aniline, held by N–Ru and C–Ru bonds (aniline → C₆H₆N* + ½ H₂)", "molecules_in_the_cell": 3, "molecules_per_nm2": 1.9, "height_Å": 2.6, "bonds_to_the_face": {"N–Ru": {"for_each_molecule": 1.0, "mean_Å": 2.14}, "C–Ru": {"for_each_molecule": 4.7, "mean_Å": 2.28}}, "share_of_the_face_hidden_from_above": 0.74, "widest_opening_from_above_Å": 3.6, "widest_opening_with_one_missing_Å": 6.8, "energy_of_adding_the_first_eV": {"r²SCAN+rVV10": -2.85, "rev-vdW-DF2": -2.47, "optB88-vdW": -2.26, "spread": "0.59 eV (21%)"}, "loss_by_H₂": {"equation": "C₆H₆N* + H₂ → aniline + H*", "doubts": ["Some of these results are doubtful; see the notes after them."], "top_eV": {"rev-vdW-DF2": -0.07, "optB88-vdW": 0.04}, "note": "In r²SCAN+rVV10 its top is crossed far faster than this, and the rate is set by the escape of what leaves.", "reaction_energy_with_the_by_product_adsorbed_eV": {"rev-vdW-DF2": -0.86, "optB88-vdW": -0.77}, "reaction_energy_with_the_by_product_in_the_gas_eV": {"r²SCAN+rVV10": 1.84, "rev-vdW-DF2": 1.58, "optB88-vdW": 1.45, "spread": "0.39 eV (21%)"}, "vibrations": "calculated", "log10_rate_per_molecule_per_second": {"r²SCAN+rVV10": [-14.5, -9.3, -6.3], "rev-vdW-DF2": [-10.7, -6.8, -4.2], "optB88-vdW": [-9.2, -5.6, -3.2], "spread": [5.3, 3.7, 3.1]}, "notes_on_the_results": {"doubts": ["The layer is crowded, in that its weakest molecule gains 0.5 eV less than a lone one in r²SCAN+rVV10. Any one molecule's loss can relieve that, so a fast loss may only thin the layer."]}}}, "methylated SiO₂": {"form": "a layer of C₆H₆N and H from aniline, held by N–Si bonds, in which each molecule has opened one of the face's own bonds (aniline → C₆H₆N* + H*)", "doubts": ["Some of these results are doubtful; see the notes after them."], "molecules_in_the_cell": 4, "molecules_per_nm2": 2.8, "height_Å": 4.1, "bonds_to_the_face": {"N–Si": {"for_each_molecule": 1.0, "mean_Å": 1.73}}, "hydrogen_bonds": {"the face's O–H to its N": {"for_each_molecule": 0.2, "mean_Å": 2.0}}, "share_of_the_face_hidden_from_above": 0.73, "widest_opening_from_above_Å": 4.7, "widest_opening_with_one_missing_Å": 4.7, "face's_protons_left_in_the_cell": {"O–H": 4}, "energy_of_adding_the_first_eV": {"r²SCAN+rVV10": -1.29, "rev-vdW-DF2": -1.26, "optB88-vdW": -1.42, "HSE06-D3(BJ)": -1.39, "ωB97M-V": -1.32, "spread": "0.16 eV (12%)"}, "notes_on_the_results": {"doubts": ["By r²SCAN+rVV10 this form wouldn't be taken up in 100 s at 100 Pa and then stay for a second, between 100 and 300 °C, so the layer may not form.", "Its first molecule's energy is -1.29 eV in r²SCAN+rVV10, where the separate calculation of its reactions on the clean face gave -0.45, at another site or in another pose or cell."]}}}, "precursor_on_a_full_layer": {"Ru(0001)": {"cell": "1.57 nm², with 139 atoms in the slab and its layer, 2×2 k-points and a cutoff of 540 eV", "not_searched": ["No further reaction was searched, since in the learned potential the precursor reacts freely with the face itself."], "whole_molecule": {"held_by": "bonding of its C to the face's Ru, bonding of its Ru to the face's Ru, bonding of its O to the face's Ru and hydrogen bonding of its O to an inhibitor's H", "shortest_distances_Å": {"its C to the face's Ru": 1.94}, "height_of_its_Ru_above_the_undisturbed_layer's_highest_heavy_atom_Å": 0.1, "bader_charge_of_the_bound_molecule_e": -1.5, "binding_energy_eV": {"r²SCAN+rVV10": -3.82, "rev-vdW-DF2": -3.33, "optB88-vdW": -3.19, "spread": "0.63 eV (16%)"}, "vibrations": "estimated", "desorption": {"log10_prefactor_per_second_at_250_C": 20.4, "log10_rate_constant_per_second": {"r²SCAN+rVV10": [-24.7, -16.1, -10.2], "rev-vdW-DF2": [-18.9, -11.3, -6.3], "optB88-vdW": [-17.1, -9.9, -5.1], "spread": [7.6, 6.2, 5.1]}}}, "fastest_reaction_by_r²SCAN+rVV10_at_250_C": {"equation": "Ru(tmm)(CO)₃ → Ru(tmm)(CO)₂* + CO*", "doubts": ["Some of these results are doubtful; see the notes after them."], "sort": "scission of its Ru–CO bond", "lengths_at_its_top_Å": {"Ru–C, parting": 2.75}, "barrier_eV": {"r²SCAN+rVV10": 0.11, "rev-vdW-DF2": 0.12, "optB88-vdW": 0.13, "spread": "0.02 eV (18%)"}, "top_eV": {"r²SCAN+rVV10": -3.72, "rev-vdW-DF2": -3.21, "optB88-vdW": -3.06, "spread": "0.66 eV (18%)"}, "reaction_energy_eV": {"r²SCAN+rVV10": -4.05, "rev-vdW-DF2": -3.57, "optB88-vdW": -3.37, "spread": "0.68 eV (17%)"}, "vibrations": "estimated", "log10_prefactor_per_second_at_250_C": 12.9, "notes_on_the_results": {"doubts": ["By r²SCAN+rVV10 at 250 °C its product mostly falls back, so its rate rests on the assumed further step, and would be higher if that is quicker."]}}, "log10_rate_of_the_fastest_reaction_per_site_per_second": {"r²SCAN+rVV10": [2.9, 2.4, 2.0], "rev-vdW-DF2": [2.9, 2.4, 2.1], "optB88-vdW": [2.3, 1.9, 1.6], "spread": [0.6, 0.5, 0.5]}}, "methylated SiO₂": "It wasn't calculated, since this layer isn't shown to stay at any of these temperatures, by any of the methods."}, "precursor_on_a_layer_with_one_molecule_missing": {"Ru(0001)": {"cell": "1.57 nm², with 126 atoms in the slab and its layer, 2×2 k-points and a cutoff of 540 eV", "not_searched": ["No further reaction was searched, since in the learned potential the precursor reacts freely with the face itself."], "whole_molecule": {"held_by": "bonding of its C to the face's Ru, bonding of its Ru to the face's Ru and bonding of its O to the face's Ru", "shortest_distances_Å": {"its C to the face's Ru": 1.94}, "height_of_its_Ru_above_the_undisturbed_layer's_highest_heavy_atom_Å": 0.1, "bader_charge_of_the_bound_molecule_e": -1.24, "binding_energy_eV": {"r²SCAN+rVV10": -4.12, "rev-vdW-DF2": -3.48, "optB88-vdW": -3.31, "spread": "0.81 eV (20%)"}, "vibrations": "estimated", "desorption": {"log10_prefactor_per_second_at_250_C": 18.9, "log10_rate_constant_per_second": {"r²SCAN+rVV10": [-30.0, -20.6, -14.3], "rev-vdW-DF2": [-22.3, -14.4, -9.1], "optB88-vdW": [-20.3, -12.8, -7.7], "spread": [9.7, 7.8, 6.6]}}}, "fastest_reaction_by_r²SCAN+rVV10_at_250_C": {"equation": "Ru(tmm)(CO)₃ → Ru(tmm)(CO)₂* + CO*", "doubts": ["Some of these results are doubtful; see the notes after them."], "sort": "scission of its Ru–CO bond", "lengths_at_its_top_Å": {"Ru–C, parting": 2.36}, "barrier_eV": {"r²SCAN+rVV10": 0.18, "rev-vdW-DF2": 0.15, "optB88-vdW": 0.12, "spread": "0.06 eV (33%)"}, "top_eV": {"r²SCAN+rVV10": -3.94, "rev-vdW-DF2": -3.33, "optB88-vdW": -3.19, "spread": "0.75 eV (19%)"}, "reaction_energy_eV": {"r²SCAN+rVV10": -4.14, "rev-vdW-DF2": -3.57, "optB88-vdW": -3.38, "spread": "0.76 eV (18%)"}, "vibrations": "estimated", "log10_prefactor_per_second_at_250_C": 12.9, "notes_on_the_results": {"doubts": ["By r²SCAN+rVV10 at 250 °C its product mostly falls back, so its rate rests on the assumed further step, and would be higher if that is quicker, as when its parts move apart on the metal or one of them desorbs."]}}, "log10_rate_of_the_fastest_reaction_per_site_per_second": {"r²SCAN+rVV10": [0.5, 0.4, 0.4], "rev-vdW-DF2": [1.3, 1.1, 1.0], "optB88-vdW": [1.1, 0.9, 0.8], "spread": [0.8, 0.7, 0.6]}}, "methylated SiO₂": "It wasn't calculated, since this layer isn't shown to stay at any of these temperatures, by any of the methods."}, "comparison": {"about": "These are calculated steps on ideal slabs, and no forecast of whether or where a film grows, even where the methods agree. A rule that we built on such steps called 22 of 50 published cases of selective deposition rightly (44%), where always saying “no selectivity” gets 25. What follows comes from the same states as the rates above. The precursor's uptake is how often an empty site gains it for at least a second. Where the bound molecule stays that long, every collision is assumed to count, less any that a calculated saddle before that state turns back. Otherwise it's the collisions times the chance of its likeliest reaction that leaves its central atom there. It has a range where a product can fall back or carry that atom off, or where the whole molecule, if it ignored its neighbours, would fill most sites but leaves within a second, as the further step that uses that state up takes a second or no time. Where r²SCAN+rVV10 has a by-product leave within that second, its calculated exit is the further step, and gives no range. By our own criterion the inhibitor stays where a lone molecule takes the layer's form within 100 s at 100 Pa, and then can't return to the gas within a second. A form that loses an H to a metal, or an acidic one to a bare metallic nitride's N or a metal's adsorbed O (whose hop to the metal is assumed), stays instead unless it's over 0.2 eV uphill in free energy, with that H adsorbed or gone as H₂ at 0.1 Pa, and always where we lack the H's energy. The layer is then taken to be complete, unless heat removes one of its molecules, or takes one over the top of a scission on a metal (other than a β hydrogen's), within a second, which may only thin it, and the precursor then has no rate. Nor has it where a form that wouldn't last crosses such a top, or loses one of two fragments other than H, sooner than it returns to the gas. Otherwise, where no form stays the surface is taken to be clean, though a few molecules may still break there, and where only another form does, whose layer wasn't calculated, the precursor has no rate. A layer is full by our own cut-off on what a further molecule gains, and a missing molecule's site is as it was before the inhibitor came. Further bonds, cross-links and reactions of a molecule's leftover ligands are left out, and only a few sorts of loss were searched. A form that has given off a by-product is assumed not to return, though on a hydroxylated oxide it might, by taking a neighbouring OH's proton.", "the_inhibitor's_fate": {"Ru(0001)": {"note": "These leave out its decomposition, which has no calculated rate.", "r²SCAN+rVV10": ["stays unless it decomposes", "stays unless it decomposes", "stays unless it decomposes"], "rev-vdW-DF2": ["stays unless it decomposes", "stays unless it decomposes", "stays unless it decomposes"], "optB88-vdW": ["stays unless it decomposes", "stays unless it decomposes", "stays unless it decomposes"]}, "methylated SiO₂": {"r²SCAN+rVV10": ["doesn't stay by the paths that were found", "doesn't stay by the paths that were found", "doesn't stay by the paths that were found"], "rev-vdW-DF2": ["doesn't stay by the paths that were found", "doesn't stay by the paths that were found", "doesn't stay by the paths that were found"], "optB88-vdW": ["doesn't stay by the paths that were found", "doesn't stay by the paths that were found", "doesn't stay by the paths that were found"], "HSE06-D3(BJ)": ["doesn't stay by the paths that were found", "doesn't stay by the paths that were found", "doesn't stay by the paths that were found"], "ωB97M-V": ["doesn't stay by the paths that were found", "doesn't stay by the paths that were found", "doesn't stay by the paths that were found"]}}, "log10_of_the_precursor's_uptake_on_Ru(0001)_over_that_on_methylated SiO₂": {"without the inhibitor": {"r²SCAN+rVV10": [19.5, 16.2, 13.9], "rev-vdW-DF2": [19.4, 16.1, 13.8], "optB88-vdW": [15.5, 12.9, 11.2], "spread": [4.0, 3.3, 2.7]}}, "at_250_C": {"the inhibitor": "By r²SCAN+rVV10, on Ru(0001) the inhibitor stays unless it decomposes, and on methylated SiO₂ it doesn't stay by the paths that were found. On Ru(0001) one more molecule would still lower the free energy, by about 0.2 eV, so a real layer may be denser, and may block better. On Ru(0001) no rate is given for the layer's loss by heat. The film's own surface is like Ru(0001), so in this model further doses of the inhibitor would fare on the film as they do there.", "without the inhibitor": "By r²SCAN+rVV10, on Ru(0001) the precursor binds by 4.2 eV and stays, and is assumed to be taken up at every collision, which is an upper limit, as any barrier on its way in is left out. On Ru(0001) its bound state already has a bond far longer than in the gas, and so is partly reacted. On methylated SiO₂ the precursor is taken up by reacting (Ru(tmm)(CO)₃ → Ru(tmm)(CO)₂* + CO), at under 10^-10 s⁻¹. On methylated SiO₂ that reaction may have an easier way than the one that is given, so the rate may be too low. Its calculated uptake is at least tenfold faster on Ru(0001) by all 3 methods."}}}